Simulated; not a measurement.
{"formula": "CaRu2Ga2B", "space_group": "P4/mmm", "property": "plasma frequency and Fermi velocity", "method": {"name": "r²SCAN", "program": "The DFT code and BoltzTraP2 26.3.1", "known_error": "In our tests on 28 metals, its plasma frequencies missed the measured ones by 13% in the median and were mostly too high, most of all in the magnets Fe and FeSn, at 1.7 and 2.6 times the measured."}, "notes": ["BoltzTraP2 interpolated the bands from 510 irreducible k-points. The sums over the Fermi surface are at 300 K, without spin–orbit coupling. The plasma frequency is Drude's, unscreened. All electrons are taken to have one mean free path λ, which isn't calculated. Correlations that make electrons heavier are left out."], "structure": {"cell": {"a": 4.169, "c": 5.482}, "sites": [["Ca", "1a", 0, 0, 0], ["Ru", "2e", 0, 0.5, 0.5], ["Ga", "2h", 0.5, 0.5, 0.2327], ["B", "1b", 0, 0, 0.5]], "relaxed_in": "r²SCAN", "starting_structure": "a calculated one, made by putting other elements into a structure from the Materials Project or the Crystallography Open Database and relaxing it with the learned potential PET-OMat"}, "values": {"plasma_frequency_eV": 4.14, "rms_fermi_velocity_1e5_m_per_s": 5.57, "resistivity_times_mean_free_path_1e-16_ohm_m2": 16.4, "lowest_plasma_frequency_eV": 3.92, "highest_plasma_frequency_eV": 4.25, "resistivity_times_mean_free_path_along_best_axis_1e-16_ohm_m2": 15.6, "resistivity_times_mean_free_path_along_worst_axis_1e-16_ohm_m2": 18.0}, "ground_state": {"method": "r²SCAN", "program": "dft", "energy_above_hull_meV_per_atom": 0, "magnetic_order": "none"}, "notes_on_the_results": {"notes": ["The plasma frequency is 4.25 eV in the ab plane and 3.92 along c, with a root mean square of 4.14. On their own k-mesh, these sums have 0.34 states per eV and atom at the Fermi level.", "The resistivity times λ is 15.6 × 10⁻¹⁶ Ω m² in the ab plane and 18.0 along c, with a harmonic mean of 16.4."]}, "run_times": {"this_property": ["r²SCAN single point with band energies, 4 runs (6 atoms, 490 k-points): from 11 s (bands at 90 k-points) to 27 s (bands at 320 k-points) on 4 vCPUs (AMD EPYC), summing to 72 s.", "r²SCAN single point with band energies (6 atoms, 490 k-points, bands at 510 k-points): 9 s on 16 vCPUs (AMD EPYC).", "BoltzTraP2, band interpolation and Boltzmann transport, 3 runs (6 atoms, 4 bands): from 7 s (510 irreducible k-points) to 8 s (205 irreducible k-points) on 4 vCPUs (AMD EPYC), summing to 23 s.", "Together these used 8.7 vCPU-minutes."]}}